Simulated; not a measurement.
{"formula": "Na2Ti3O7", "space_group": "P2_1/m", "property": "the band gap in LAK, TASK, mTASK or HLE17, semilocal stand-ins for a hybrid", "method": {"name": "a meta-GGA made for gaps, starting from the crystal as relaxed in r²SCAN", "program": "VASP 6.6.1", "settings": {"functional": "TASK"}, "run_in": "TASK", "in_general": "Each meta-GGA is self-consistent on the ground state's structure and magnetic order, without spin–orbit coupling. In our tests against measured gaps, mean errors for s–p semiconductors and wide-gap insulators were: TASK +0.1 and −0.5 eV, mTASK +0.4 and +0.5, LAK −0.2 and −2.4, HLE17 −0.3 and −1.7, and r²SCAN −0.6 and −2.5. All were low for oxides with empty d shells, and TASK averaged −0.7 in oxides and fluorides. VASP gives the levels, and our own scripts find the band edges. Any check in GPAW calls Libxc through a wrapper of our own for LAK and HLE17, and makes some of its PAW files afresh."}, "values": {"band_gap_in_TASK_in_eV": 3.99, "excess_of_the_least_direct_gap_over_the_band_gap_in_TASK_in_eV": 0}, "structure": {"cell": {"a": 8.551, "b": 3.784, "c": 9.137, "beta": 101.72}, "sites": [["Na", "2e", -0.0015, 0.25, 0.1585], ["Na", "2e", 0.1811, 0.25, 0.5854], ["Ti", "2e", 0.5313, 0.25, 0.2802], ["Ti", "2e", 0.6473, 0.25, 0.985], ["Ti", "2e", 0.7496, 0.25, 0.6763], ["O", "2e", 0.3034, 0.25, 0.3171], ["O", "2e", 0.415, 0.25, 0.0436], ["O", "2e", 0.5153, 0.25, 0.7535], ["O", "2e", 0.6497, 0.25, 0.4626], ["O", "2e", 0.7189, 0.25, 0.1876], ["O", "2e", 0.8255, 0.25, 0.9087], ["O", "2e", 0.9445, 0.25, 0.6532]], "relaxed_in": "r²SCAN", "starting_structure": "a measured one from the Crystallography Open Database"}, "notes_on_the_results": {"notes": ["Band gap in TASK, by VASP, on the structure that r²SCAN gave: 3.99 eV, direct, at Γ.", "Band gap in r²SCAN itself, by our DFT code in the ground state: 3.57 eV, indirect, from Γ to the zone-boundary point k = (0, 0, 0.5). Here k is in the reciprocal axes of the conventional cell."]}, "run_times": {"this_calculation": ["VASP, TASK ground state and band-edge search (24 atoms, 36 k-points): 20 min on 16 vCPUs (AMD EPYC)."]}}